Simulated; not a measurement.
{"film": "amorphous In–Ga oxide (In:Ga = 3:1)", "defect": "one added H", "series": "Added H atoms in amorphous In–Ga oxide (In:Ga = 3:1), from site to site", "method": "Plane-wave PAW DFT in our DFT code, at the one k-point (¼, ¼, ¼) and at the film's own fixed lattice. r²SCAN found the structures, with the middle of a smooth cutoff at 330 eV in the searches and then at 540 eV. HSE06, DD-PBE0 and HISS are single points at those structures, at 510 eV. DD-PBE0 has 1/ε∞ = 0.255 of exact exchange, by the film's calculated ε∞, and HISS is a double range-separated hybrid. An even number of electrons was relaxed without spin, and then tested for a lower magnetic state in r²SCAN, but in the hybrids only at saddles with a narrow gap. \"HSE06, relaxed\" is no single point, but has each structure converged again in HSE06. At each charge DFT relaxed starting structures about the site, and for a full shell that stayed there a learned potential proposed more. The lowest form at the site was taken, which needn't be the lowest in the cell. Where hops were searched, it then settled, step by step, into any lower minimum that it reaches with its electrons kept, either over less than 0.2 eV or, if that minimum is no hop away, by a way no higher than its lowest hop. Values are for the settled form unless they say otherwise. H was searched throughout one sphere, of radius 3.5 Å about an O, so its forms lie at different places. At +1 it's a hydroxyl. At −1 it was searched as H⁻ on metal, and separately as a hydroxyl beside two electrons that metals trap within 4.2 Å of the H, and a level takes the lower of those in each method unless it says otherwise. That second search mostly began by drawing two metals together as the O between them made way. It had no learned potential, hops or settling, so how fast its form arises is unknown, and charge 0 wasn't started from it. A hop moves an O or H by over 1.5 Å to another site, or changes what an H is bonded to. It keeps any trapped electrons at every minimum and saddle on its way, and in r²SCAN has a barrier back of at least 0.15 eV. Its barrier is r²SCAN's highest saddle over the start, with no zero-point energy or correction for images. Where it has several, those within 0.1 eV of that one were tested too, and some lower ones, as where its prefactor is large. Its rate adds the waiting time over any of them that lengthens the wait by a quarter or more in some method. An untested one may still be the slowest. A rate is along that one way, and counts no time in any minimum but the start. A hop's end may fall further. A single hop may be undone, so these aren't the activation energies of diffusion. Climbing-image nudged elastic bands (NEBs) ran towards the likeliest neighbouring minima. A saddle was sought at each hump, and any that converged was relaxed down both sides, until saddles, or NEBs with no hump, joined the two ends, or a few rounds had run. The lowest hops found are given, with each sort of end in turn. Rates are from harmonic transition-state theory with quantum modes and no thermal expansion, times Skodje and Truhlar's tunnelling factor for a parabolic barrier. A prefactor is one saddle's rate divided by exp(−barrier/kT), so it includes the zero-point energy, which the barrier leaves out. Every method's rate has r²SCAN's prefactor, in which any other mode within 15 cm⁻¹ of zero counts as 15. The modes are the whole cell's, at the lower cutoff. Structures and charges are r²SCAN's. In, Ga and Zn count as bonded to O within 2.65, 2.35 and 2.5 Å, and to H within 2.45, 2.2 and 2.25. A bond to O is broken or made if it passes that by 0.15 Å on both sides. Coordinates are in Å from the O, the vacant site, the H or the middle of two H.", "film's_making": "The film is modelled by 8 cubic, periodic and stoichiometric cells of 180 atoms, with no surface and no hydrogen of their own. A learned potential cooled each from a melt, at 10 K/ps from 1,900 to 700 K, at no pressure. r²SCAN relaxed the cells to zero pressure, though a cube keeps a shear stress of about 1 GPa, and aged them: it put a vacancy (neutral, and +2) or a proton at each O, or a hydride beside each metal atom, relaxed, undid that and relaxed again, and kept any form that was over 0.04 eV lower with no O–O or metal–metal bond. A wider search can still find lower ones. A sputtered or ALD film isn't made so, and its structure may differ.", "known_errors": "At 34 sites r²SCAN's search was repeated with twice the effort and another seed. Of their 50 lowest barriers, 37 stayed within 0.05 eV. The rest moved by a median of 24%, and three several-fold, mostly as the defect began in another form. At the full cutoff and with opposite finite differences, 12 hops' r²SCAN prefactors moved by 0.08 of a decade (root mean square; 20%), but the harmonic approximation itself wasn't tested. Converged again in cells eight times as large, in r²SCAN at the lower cutoff, 61 barriers moved by 0.10 eV (root mean square; 12% of their mean), and most where the defect rearranges the film widely. Nine more had saddles whose filled level lay over r²SCAN's conduction edge or within 0.3 eV of it, and at least four of those ionised. Even with their electrons kept at the defect, the nine fell by 25% on average (17% in HSE06 at those structures), and two by over 75%. At the same structures, 31 r²SCAN barriers differed in VASP by 0.05 eV (root mean square; 6%). Against the RPA at the same structures, 36 barriers of defects with H were on average 12% lower in r²SCAN, and 7 to 8% in HSE06 and DD-PBE0, while HISS's scattered by 12%. For 24 of bare vacancies, the root mean square difference was 5% in HSE06 and DD-PBE0, 10% in r²SCAN and 14% in HISS. ", "lab_check": "We found no measurement of single hops in a film, or of H⁻'s, so only H⁺'s long-range diffusion was tested. For H⁺ in crystalline In₂O₃, HSE06's diffusivity at 450 °C was 6 times the measured one, within our bar of 30 times, but its activation energy was 44% (0.21 eV) too high, which misses our bar of 25%. In amorphous InGaZnO₄, HSE06's diffusivity (a geometric mean of eight cells) was off from four measured ones by a factor of 12 (from the logarithms' root mean square), within the bar of 30, being about 12 times too low at 100 °C and 19 times too high at 400. Its activation energy was 54% (0.44 eV) over the slope through those four, which misses the bar of 25%, and the other methods' were 46 to 68% over. The search was widened after the first comparison, in which HSE06 had a factor of 14 and 61%. The four are from one study, by way of a later paper's figure, of films rich in H whose ratio we took to be 1:1:1, and don't lie on one line: deuterium's slope up to 200 °C is 0.89 eV, and H's from 300 °C is 1.29. In crystalline ZnO, where we set no bar as measured slopes disagree, HSE06's diffusivity at 300 °C was about 85 times two measured ones, which traps may lower. Models of films' anneals and transistors' drift that were built on like calculations have missed their tests against measurements.", "cell": {"atoms": "In54 Ga18 O108", "side_Å": 13.25, "film's_density_g/cm³": 6.51}, "site": "cell 8, site 176, an O that was chosen at random, apart from its cell's others", "charges": [{"charge": "+1", "start": {"hydrogen_is": "a hydroxyl", "hydrogen": [{"nearest_O_Å": 0.972, "next_O_Å": 2.11, "between_those_O_Å": 2.94, "nearest_O's_metals": "In at 2.25 Å (6 O), In at 2.25 Å (6 O), In at 2.63 Å (6 O)", "Bader_charge_e": 0.57}]}, "search": "19 relaxations at neighbouring places, 29 NEBs and 29 saddles", "hops": [{"hop": "the proton moves to another O", "saddles_on_the_way": 1, "H_moves_Å": [1.51], "film's_change": {"furthest_move": "O by 0.93 Å", "move_over_0.5_Å": "1 O", "bonds_broken": "2 In–O", "bonds_made": "1 In–O"}, "saddle": {"its_unstable_mode_moves_most": "H", "hydrogen": [{"nearest_O_Å": 1.25, "next_O_Å": 1.25, "between_those_O_Å": 2.5, "nearest_O's_metals": "In at 2.12 Å (6 O), In at 2.16 Å (6 O)", "Bader_charge_e": 0.59}], "atoms_within_3.5_Å_of_the_moving_H_xyz": "H 0.00 0.00 0.00; O 0.96 0.17 0.78; O -0.95 -0.23 -0.78; In 0.26 -1.32 2.10; O 1.09 1.64 -1.56; In 2.49 0.14 -0.75; O -0.93 2.22 1.05; In -2.59 0.36 0.51; O -1.63 -0.39 2.19; Ga 0.38 2.73 -0.23; O 0.31 -2.74 0.31; In -0.09 0.29 -2.78; O 1.44 -1.13 -2.24; In -0.65 -2.49 -1.54; In -0.46 1.61 2.97", "imaginary_wavenumber_cm⁻¹": 1094}, "end": {"hydrogen_is": "a hydroxyl", "hydrogen": [{"nearest_O_Å": 0.973, "next_O_Å": 2.33, "between_those_O_Å": 3.31, "nearest_O's_metals": "In at 2.22 Å (6 O), In at 2.29 Å (6 O), In at 2.49 Å (6 O)", "Bader_charge_e": 0.57}]}, "end_over_the_start_eV": {"r²SCAN": 0.01, "HSE06": 0.03, "DD-PBE0": 0.03, "HISS": 0.06, "HSE06, relaxed": 0.02}, "barrier_eV": {"r²SCAN": 0.5, "HSE06": 0.54, "DD-PBE0": 0.55, "HISS": 0.7, "HSE06, relaxed": 0.52}, "barrier's_range_across_methods": {"eV": 0.2, "percent_of_their_mean": 35}, "zero-point_change_eV": -0.14, "rates": {"100 °C": {"prefactor_THz": 1600.0, "log10_of_the_rate_per_second": {"r²SCAN": 8.5, "HSE06": 7.9, "DD-PBE0": 7.7, "HISS": 5.8, "HSE06, relaxed": 8.1}, "range_in_decades": 2.7, "H's_rate_over_D's": 6.1}, "250 °C": {"prefactor_THz": 340.0, "log10_of_the_rate_per_second": {"r²SCAN": 9.8, "HSE06": 9.3, "DD-PBE0": 9.2, "HISS": 7.8, "HSE06, relaxed": 9.5}, "range_in_decades": 1.9, "H's_rate_over_D's": 3.4}, "400 °C": {"prefactor_THz": 160.0, "log10_of_the_rate_per_second": {"r²SCAN": 10.5, "HSE06": 10.1, "DD-PBE0": 10.1, "HISS": 9.0, "HSE06, relaxed": 10.3}, "range_in_decades": 1.5, "H's_rate_over_D's": 2.6}}}, {"hop": "the proton moves to another O", "saddles_on_the_way": 1, "H_moves_Å": [1.11], "film's_change": {"furthest_move": "O by 0.58 Å", "move_over_0.5_Å": "1 O"}, "saddle": {"its_unstable_mode_moves_most": "H", "hydrogen": [{"nearest_O_Å": 1.198, "next_O_Å": 1.28, "between_those_O_Å": 2.37, "nearest_O's_metals": "In at 2.06 Å (5 O), In at 2.08 Å (6 O), In at 2.29 Å (6 O)", "Bader_charge_e": 0.59}], "atoms_within_3.5_Å_of_the_moving_H_xyz": "H 0.00 0.00 0.00; O -1.04 -0.37 0.47; O 1.27 0.05 0.12; In 0.35 -1.75 1.17; O -0.90 2.14 0.03; In -0.43 1.33 1.88; In -2.74 0.10 -0.58; Ga 0.35 2.48 -1.33; In 2.36 -0.22 -1.74; O 0.94 1.22 -2.57; O 0.33 -0.57 2.93; O -1.82 -0.04 -2.48; O 0.29 -3.00 -0.75; In 2.88 1.67 1.01; O 1.81 2.96 -0.27", "imaginary_wavenumber_cm⁻¹": 1139}, "end": {"hydrogen_is": "a hydroxyl", "hydrogen": [{"nearest_O_Å": 0.978, "next_O_Å": 1.99, "between_those_O_Å": 2.63, "nearest_O's_metals": "In at 2.08 Å (5 O), In at 2.12 Å (6 O), In at 2.49 Å (6 O)", "Bader_charge_e": 0.59}]}, "end_over_the_start_eV": {"r²SCAN": 0.29, "HSE06": 0.26, "DD-PBE0": 0.26, "HISS": 0.22, "HSE06, relaxed": 0.26}, "barrier_eV": {"r²SCAN": 0.61, "HSE06": 0.59, "DD-PBE0": 0.6, "HISS": 0.6, "HSE06, relaxed": 0.59}, "barrier's_range_across_methods": {"eV": 0.02, "percent_of_their_mean": 3}, "zero-point_change_eV": -0.11, "rates": {"100 °C": {"prefactor_THz": 370.0, "log10_of_the_rate_per_second": {"r²SCAN": 6.4, "HSE06": 6.6, "DD-PBE0": 6.5, "HISS": 6.4, "HSE06, relaxed": 6.6}, "range_in_decades": 0.2, "H's_rate_over_D's": 5.6}, "250 °C": {"prefactor_THz": 97.0, "log10_of_the_rate_per_second": {"r²SCAN": 8.2, "HSE06": 8.3, "DD-PBE0": 8.2, "HISS": 8.2, "HSE06, relaxed": 8.3}, "range_in_decades": 0.2, "H's_rate_over_D's": 3.2}, "400 °C": {"prefactor_THz": 50.0, "log10_of_the_rate_per_second": {"r²SCAN": 9.2, "HSE06": 9.3, "DD-PBE0": 9.2, "HISS": 9.2, "HSE06, relaxed": 9.3}, "range_in_decades": 0.1, "H's_rate_over_D's": 2.5}}}, {"hop": "the proton moves to another O", "saddles_on_the_way": 1, "H_moves_Å": [1.46], "film's_change": {"furthest_move": "O by 0.47 Å", "bonds_broken": "1 Ga–O", "bonds_made": "1 Ga–O"}, "saddle": {"its_unstable_mode_moves_most": "H", "hydrogen": [{"nearest_O_Å": 1.125, "next_O_Å": 1.38, "between_those_O_Å": 2.48, "nearest_O's_metals": "Ga at 2.04 Å (5 O), In at 2.19 Å (6 O), In at 2.32 Å (6 O)", "Bader_charge_e": 0.61}], "atoms_within_3.5_Å_of_the_moving_H_xyz": "H 0.00 0.00 0.00; O -0.74 0.85 0.01; O 1.07 -0.83 0.28; In -0.74 0.27 2.13; Ga 0.43 1.76 -1.39; O -1.66 -1.47 1.16; O 0.80 0.27 -2.45; O 1.69 2.08 -0.04; In 0.09 -2.56 1.18; In 2.19 -1.17 -1.57; In 2.66 0.72 1.20; In -2.92 -1.00 -0.37; O -1.96 -1.12 -2.26; O 1.28 0.86 2.81; O -1.15 2.47 -2.06; In -2.43 2.44 -0.05", "imaginary_wavenumber_cm⁻¹": 478}, "end": {"hydrogen_is": "a hydroxyl", "hydrogen": [{"nearest_O_Å": 0.974, "next_O_Å": 2.1, "between_those_O_Å": 2.68, "nearest_O's_metals": "Ga at 2.08 Å (5 O), In at 2.19 Å (6 O), In at 2.21 Å (6 O)", "Bader_charge_e": 0.59}]}, "end_over_the_start_eV": {"r²SCAN": 0.5, "HSE06": 0.57, "DD-PBE0": 0.57, "HISS": 0.65, "HSE06, relaxed": 0.55}, "barrier_eV": {"r²SCAN": 0.68, "HSE06": 0.82, "DD-PBE0": 0.83, "HISS": 1.02, "HSE06, relaxed": 0.81}, "barrier's_range_across_methods": {"eV": 0.33, "percent_of_their_mean": 40}, "zero-point_change_eV": -0.16, "rates": {"100 °C": {"prefactor_THz": 1800.0, "log10_of_the_rate_per_second": {"r²SCAN": 6.0, "HSE06": 4.2, "DD-PBE0": 4.1, "HISS": 1.5, "HSE06, relaxed": 4.3}, "range_in_decades": 4.5, "H's_rate_over_D's": 3.0}, "250 °C": {"prefactor_THz": 570.0, "log10_of_the_rate_per_second": {"r²SCAN": 8.2, "HSE06": 6.9, "DD-PBE0": 6.8, "HISS": 4.9, "HSE06, relaxed": 6.9}, "range_in_decades": 3.2, "H's_rate_over_D's": 2.3}, "400 °C": {"prefactor_THz": 300.0, "log10_of_the_rate_per_second": {"r²SCAN": 9.4, "HSE06": 8.4, "DD-PBE0": 8.3, "HISS": 6.9, "HSE06, relaxed": 8.4}, "range_in_decades": 2.5, "H's_rate_over_D's": 1.9}}}]}, {"charge": "−1", "start": {"hydrogen_is": "H on metal", "hydrogen": [{"nearest_O_Å": 2.385, "its_metals": "In at 1.79 Å (4 O), Ga at 2.09 Å (4 O)", "Bader_charge_e": -0.42}]}, "search": "43 relaxations at neighbouring places, 20 NEBs and 25 saddles", "ionising": "It can give electrons to the conduction band, as it becomes a hydroxyl. In r²SCAN the lowest such way found has its top 0.60 eV over the start. That is only an upper bound, and has no rate, since the band lies well over its true edge at this k-point.", "hops": [{"hop": "H moves among the metals", "saddles_on_the_way": 1, "H_moves_Å": [3.1], "film's_change": {"furthest_move": "O by 0.66 Å", "move_over_0.5_Å": "3 O and 1 In", "bonds_broken": "2 In–O", "bonds_made": "1 In–O"}, "saddle": {"its_unstable_mode_moves_most": "H", "hydrogen": [{"nearest_O_Å": 2.176, "its_metals": "In at 1.73 Å (4 O), Ga at 1.96 Å (4 O)", "Bader_charge_e": -0.38}], "atoms_within_3.5_Å_of_the_moving_H_xyz": "H 0.00 0.00 0.00; In 1.41 0.86 -0.54; Ga -1.41 -0.01 1.36; O -2.08 0.59 -0.27; O -0.02 -1.04 2.09; O 2.22 0.88 1.43; O 0.29 1.92 -2.10; O 2.36 -0.58 -1.68; In -0.31 -2.82 1.11; O -2.47 -1.58 1.23; O -1.76 -2.52 -1.23; O 1.28 -3.07 -0.18; In -1.87 2.46 -1.30; O -1.79 1.36 2.53", "imaginary_wavenumber_cm⁻¹": 93}, "end": {"hydrogen_is": "H on metal", "hydrogen": [{"nearest_O_Å": 2.504, "its_metals": "In at 1.91 Å (4 O), In at 1.92 Å (4 O)", "Bader_charge_e": -0.44}]}, "end_over_the_start_eV": {"r²SCAN": 0.17, "HSE06": 0.21, "DD-PBE0": 0.21, "HISS": 0.25, "HSE06, relaxed": 0.23}, "barrier_eV": {"r²SCAN": 0.53, "HSE06": 0.52, "DD-PBE0": 0.52, "HISS": 0.49, "HSE06, relaxed": 0.54}, "barrier's_range_across_methods": {"eV": 0.05, "percent_of_their_mean": 9}, "zero-point_change_eV": 0.0, "rates": {"100 °C": {"prefactor_THz": 0.61, "log10_of_the_rate_per_second": {"r²SCAN": 4.6, "HSE06": 4.7, "DD-PBE0": 4.7, "HISS": 5.1, "HSE06, relaxed": 4.5}, "range_in_decades": 0.6, "H's_rate_over_D's": 1.1}, "250 °C": {"prefactor_THz": 0.66, "log10_of_the_rate_per_second": {"r²SCAN": 6.7, "HSE06": 6.8, "DD-PBE0": 6.8, "HISS": 7.1, "HSE06, relaxed": 6.6}, "range_in_decades": 0.4, "H's_rate_over_D's": 1.1}, "400 °C": {"prefactor_THz": 0.69, "log10_of_the_rate_per_second": {"r²SCAN": 7.8, "HSE06": 7.9, "DD-PBE0": 7.9, "HISS": 8.1, "HSE06, relaxed": 7.8}, "range_in_decades": 0.3, "H's_rate_over_D's": 1.1}}}, {"hop": "H moves among the metals", "saddles_on_the_way": 3, "H_moves_Å": [2.83], "film's_change": {"furthest_move": "O by 1.25 Å", "move_over_0.5_Å": "7 O and 1 In", "bonds_broken": "9 In–O", "bonds_made": "4 In–O"}, "saddle": {"its_unstable_mode_moves_most": "H", "hydrogen": [{"nearest_O_Å": 2.332, "its_metals": "In at 1.77 Å (5 O), In at 2.35 Å (5 O)", "Bader_charge_e": -0.41}], "atoms_within_3.5_Å_of_the_moving_H_xyz": "H 0.00 0.00 0.00; In 0.95 1.13 0.98; O 1.38 -1.31 -1.35; In 0.87 -2.09 0.62; O -1.08 -2.27 -0.17; O -0.80 2.34 1.04; Ga -2.37 -1.09 -0.71; O 2.37 -0.63 1.20; O -2.69 0.35 0.37; In 0.18 -0.25 -2.79; O -0.49 0.05 2.89; Ga -2.16 0.17 2.16; O -1.99 -0.59 -2.48; O -0.92 2.04 -2.35; In -1.85 2.85 -0.61; O 2.16 2.75 0.20", "imaginary_wavenumber_cm⁻¹": 62}, "end": {"hydrogen_is": "H on metal", "hydrogen": [{"nearest_O_Å": 2.288, "its_metals": "In at 1.84 Å (5 O), Ga at 2.01 Å (4 O), In at 2.13 Å (5 O)", "Bader_charge_e": -0.47}]}, "end_over_the_start_eV": {"r²SCAN": 0.29, "HSE06": 0.16, "DD-PBE0": 0.16, "HISS": 0.06, "HSE06, relaxed": 0.13}, "barrier_eV": {"r²SCAN": 0.63, "HSE06": 0.5, "DD-PBE0": 0.49, "HISS": 0.39, "HSE06, relaxed": 0.47}, "barrier's_range_across_methods": {"eV": 0.23, "percent_of_their_mean": 47}, "zero-point_change_eV": 0.03, "other_saddles_that_slow_it": [{"over_r²SCAN's_highest_eV": {"r²SCAN": -0.04, "HSE06": -0.06, "DD-PBE0": -0.06, "HISS": -0.1}, "imaginary_wavenumber_cm⁻¹": 102, "zero-point_change_eV": 0.05, "prefactor_THz": {"100 °C": 5.6, "250 °C": 8.0, "400 °C": 9.4}}, {"over_r²SCAN's_highest_eV": {"r²SCAN": -0.31, "HSE06": -0.11, "DD-PBE0": -0.11, "HISS": 0.06}, "imaginary_wavenumber_cm⁻¹": 133, "zero-point_change_eV": -0.04, "prefactor_THz": {"100 °C": 39.0, "250 °C": 36.0, "400 °C": 35.0}}], "rates": {"100 °C": {"prefactor_THz": 11.0, "log10_of_the_rate_per_second": {"r²SCAN": 4.4, "HSE06": 6.2, "DD-PBE0": 6.2, "HISS": 7.2, "HSE06, relaxed": 6.5}, "range_in_decades": 2.9, "H's_rate_over_D's": 1.0}, "250 °C": {"prefactor_THz": 14.0, "log10_of_the_rate_per_second": {"r²SCAN": 6.9, "HSE06": 8.2, "DD-PBE0": 8.2, "HISS": 8.9, "HSE06, relaxed": 8.4}, "range_in_decades": 2.0, "H's_rate_over_D's": 1.0}, "400 °C": {"prefactor_THz": 16.0, "log10_of_the_rate_per_second": {"r²SCAN": 8.2, "HSE06": 9.3, "DD-PBE0": 9.3, "HISS": 9.8, "HSE06, relaxed": 9.4}, "range_in_decades": 1.6, "H's_rate_over_D's": 1.0}}, "notes": ["Its rates, and H's over D's (in r²SCAN), count the other saddles given too, while the barrier and the prefactor beside them are those of r²SCAN's highest alone. A height over it is from single points at both saddles, as the search left them, with spin tested only at a narrow gap. Relaxed HSE06 takes HSE06's."]}]}], "note_on_the_runs": "A run of rough relaxations has up to four, with the time of all and the steps of the longest.", "run_times": ["rough r²SCAN relaxations of a search, in our DFT code, 11 runs (181 atoms): 95 to 505 s each on 8 vCPUs (AMD EPYC).", "rough r²SCAN bands, with their saddles and descents, in our DFT code, 49 runs (181 atoms): 115 to 3,411 s each on 8 vCPUs (AMD EPYC, Intel Xeon).", "r²SCAN saddle search and single point, in our DFT code, 6 runs (181 atoms): 214 to 629 s each on 8 vCPUs (AMD EPYC, Intel Xeon).", "single points in HSE06, DD-PBE0, HISS, with the search for lower states, in our DFT code, 7 runs (181 atoms): 738 to 3,394 s each on 16 vCPUs (AMD EPYC, Intel Xeon).", "HSE06 saddle search and single point, in our DFT code, 2 runs (181 atoms): 34 to 39 s each on one H100.", "r²SCAN relaxation and single point, in our DFT code, 5 runs (181 atoms): 184 to 517 s each on 8 vCPUs (AMD EPYC, Intel Xeon).", "single points in HSE06, DD-PBE0, HISS, with the search for lower states, in our DFT code, 3 runs (181 atoms): 40 to 46 s each on one H100.", "HSE06 relaxation and single point, in our DFT code, 2 runs (181 atoms): 497 to 1,075 s each on 16 vCPUs (AMD EPYC, Intel Xeon).", "the whole cell's rough r²SCAN force constants, by finite differences, in our DFT code, 9 runs (181 atoms): 211 to 243 s each on one H100.", "HSE06 saddle search and single point, in our DFT code, 3 runs (181 atoms): 795 to 1,722 s each on 16 vCPUs (AMD EPYC, Intel Xeon).", "HSE06 relaxation and single point, in our DFT code, 3 runs (181 atoms): 23 to 27 s each on one H100.", "rough r²SCAN relaxations of a search, in our DFT code, 6 runs (181 atoms): 221 to 934 s each on 4 vCPUs (AMD EPYC, Intel Xeon).", "single points in r²SCAN, HSE06, DD-PBE0, HISS, with the search for lower states, in our DFT code, 3 runs (181 atoms): 42 to 47 s each on one H100."]}